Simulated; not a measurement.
{"material": "amorphous SiO₂/largely crystalline HfO₂ with an oxide layer of 75% Tc and 25% B", "family": "dipole layers between amorphous silica and largely crystalline hafnia", "design": {"dopant": "B", "codopant": "Tc", "share": 75}, "added_cations_1e14_per_cm2": {"B": 1.81, "Tc": 5.44}, "method": "Learned potentials made this structure. NEP89 quenched the two films, and PET-MAD relaxed them, and then, with every mass set to 25 u, melted the middle of the stack at 5000 K, held it at 3200 K for 4.5 ps, cooled it to 1400 K in 9 ps and then to 100 K, and relaxed it. r²SCAN at 500 eV (PAW, Γ point, dipole correction) then relaxed it for up to 12 steps, towards 0.12 eV/Å. Atoms tagged 0 stayed where the potentials put them, and those tagged 2 moved as one body. The undoped stacks' and crystalline oxides' values were calculated beforehand in the DFT code, with the same PAW files. A threshold shift is the vacuum step of a blank, which is the same stack with a layer of HfO₂, less this stack's. In trials with Tc alone, no chain of bonds joined the silica to the hafnia in 8 of 11 cells. The shift of such a cell is that of two separate faces with the oxide between them, and not of a bonded gate stack.", "check_against_measurements": "This method missed its check: for six elements, differences between mean shifts were 0.32 V off, where 0.25 was allowed and predicting no change gives 0.44. That supports a large change's direction, and not its size. The other quantities are unchecked. No measured shift was compared for B. No measured shift was compared for Tc.", "limits": "There is no silicon channel, gate metal or fixed charge, and the layer was put at the interface by hand. The potentials have no explicit long-range electrostatics. PET-MAD's energies favour large dipoles more than r²SCAN's do, so it probably exaggerates differences between layers. The slab's free faces can set its gap. The melt's height is fixed by an assumed volume for each oxide, which the added thickness mostly repeats.", "note": "This is one small glass. Its step scatters from glass to glass by 0.6 to 1.2 V, depending on the layer, so only the mean of many is a prediction. A state's shares are as the DFT code divides it among the atoms, and another division would give other shares.", "zero_of_the_shifts": "The blank only adds HfO₂ to HfO₂, which should shift nothing, yet its vacuum step lies 0.26 ± 0.05 V from that of the stack with no layer, for an unknown cause. So the zero of these shifts is unsure by about that much, and those from the blank were mostly more negative than the measured ones.", "left_out_of_the_mean_because": "the gap was under 0.2 eV", "r2SCAN": {"vacuum_step_hafnia_less_silica_eV": -1.492, "slab_gap_eV": 0.023, "highest_filled_state_shares": {"O": 0.95, "Si": 0.05, "Hf": 0.0, "Tc": 0.0, "B": 0.0}, "lowest_empty_state_shares": {"O": 0.45, "Si": 0.01, "Hf": 0.0, "Tc": 0.52, "B": 0.01}, "threshold_shift_V": 0.758, "largest_force_left_eV_per_angstrom": 0.241, "dopants": {"B": {"effective_coordination_number": 2.93, "oxygen_bond_angstrom": 1.377, "share_of_its_oxygens_on_Si": 0.0, "share_of_its_oxygens_on_Hf": 0.5}, "Tc": {"effective_coordination_number": 4.15, "oxygen_bond_angstrom": 1.744, "share_of_its_oxygens_on_Si": 0.11, "share_of_its_oxygens_on_Hf": 0.33}}, "Si_O_Si_bridges": 46, "oxygens_on_one_Si": 4, "O_O_bonds": 0}, "structure_from_the_learned_potentials": {"cell_angstrom": [10.5, 10.5, 32.0], "elements": "O O Si O O O O O O O Si O O O Si Si O O Si Si O O Si Si O O Si O Si Si O Si Si Si Si Si O Si Si O Si O Si O O O O O Si O O O O O O Si O O O O O O O Si O O Si O O O O O O Hf Hf Hf O O O Hf O O O O O Hf O O O Hf Hf Hf O O O Hf O O O O O Hf O O O O O O O Hf O O O O Hf O Hf O O Hf Hf O O O Hf O O O O O Hf O Hf Hf Hf Hf O Hf O O O Hf O Hf Tc O O O O O Tc O O O O B Tc O B Tc O O O O O O O Tc O O Tc O O O O O", "tags": "10100010110100101111011010000011100011111111101011110000100000100001011122112221211122111112122221211212212122121111121221112222222111121112222111111111111111111111111111111111", "positions_angstrom": [[8.33, 8.841, 10.25], [10.096, 2.97, 6.344], [0.968, 9.578, 11.481], [10.276, 7.886, 8.467], [8.275, 9.634, 7.824], [0.673, 5.413, 7.586], [8.226, 4.369, 10.766], [6.567, 9.819, 5.679], [1.27, 6.46, 9.986], [9.272, 2.023, 13.27], [7.968, 6.648, 6.693], [6.784, 1.761, 11.914], [10.433, 0.871, 7.888], [6.603, 4.826, 8.685], [6.227, 7.04, 12.231], [10.237, 1.318, 6.334], [5.097, 2.851, 13.563], [6.687, 3.934, 15.282], [7.887, 1.234, 13.011], [1.813, 5.254, 10.909], [8.426, 7.992, 5.837], [7.548, 8.56, 18.373], [6.017, 2.491, 14.839], [3.906, 7.888, 8.243], [2.882, 6.211, 11.738], [9.047, 0.356, 5.71], [1.273, 0.52, 8.72], [5.052, 3.951, 6.863], [8.095, 9.594, 6.211], [8.754, 8.41, 8.776], [5.664, 3.934, 11.09], [3.454, 7.733, 11.372], [3.222, 2.578, 10.066], [2.573, 0.771, 6.18], [4.541, 2.48, 7.314], [5.128, 10.182, 6.344], [2.355, 8.826, 11.842], [0.164, 1.954, 12.358], [8.628, 8.872, 11.838], [7.597, 7.841, 12.554], [6.751, 4.834, 10.297], [4.841, 7.859, 12.251], [5.389, 2.606, 11.97], [2.737, 4.112, 10.236], [4.018, 1.982, 11.362], [2.347, 10.496, 7.615], [7.094, 1.365, 14.436], [4.578, 6.407, 8.094], [9.674, 3.735, 10.38], [0.304, 4.64, 11.149], [6.433, 6.337, 10.803], [9.939, 2.229, 10.88], [7.896, 7.128, 8.262], [5.435, 1.147, 7.026], [3.135, 2.264, 6.518], [9.962, 4.317, 7.306], [8.257, 10.253, 12.548], [4.354, 2.448, 8.921], [2.32, 7.533, 8.004], [6.473, 6.124, 6.336], [8.878, 5.3, 6.583], [1.109, 0.936, 5.499], [3.948, 8.173, 9.856], [0.96, 6.769, 8.48], [9.624, 3.639, 8.753], [4.681, 8.892, 7.229], [5.628, 5.337, 7.486], [1.938, 1.749, 9.544], [3.78, 10.468, 5.42], [10.224, 8.592, 11.925], [7.09, 9.965, 20.167], [0.938, 9.919, 9.874], [5.867, 5.648, 24.569], [7.122, 2.146, 26.151], [8.388, 7.849, 20.032], [5.896, 1.98, 22.503], [8.59, 5.65, 24.756], [5.868, 2.146, 24.569], [5.83, 0.397, 26.526], [3.193, 7.634, 21.185], [5.828, 7.402, 26.525], [8.954, 4.867, 16.115], [2.046, 7.518, 22.848], [6.56, 0.145, 17.852], [0.575, 3.898, 26.517], [9.706, 7.398, 25.044], [0.365, 2.874, 15.608], [9.988, 7.33, 22.911], [1.943, 9.333, 20.894], [3.2, 0.405, 21.364], [8.672, 0.581, 21.149], [7.124, 9.144, 26.151], [6.903, 7.385, 21.408], [3.342, 2.149, 24.765], [5.87, 9.143, 24.567], [9.705, 3.898, 25.043], [0.576, 0.397, 26.518], [4.967, 3.845, 22.91], [8.592, 9.147, 24.757], [7.726, 4.899, 22.111], [7.166, 0.212, 22.557], [4.454, 7.401, 25.055], [4.43, 6.174, 16.669], [8.272, 7.396, 26.574], [3.017, 3.898, 26.577], [4.504, 9.243, 20.974], [5.829, 3.9, 26.526], [3.236, 8.607, 16.486], [8.269, 3.898, 26.569], [1.867, 9.147, 26.15], [9.974, 3.87, 22.984], [0.575, 7.398, 26.518], [4.558, 1.994, 21.026], [4.945, 3.422, 18.25], [5.733, 5.67, 22.262], [6.512, 2.225, 19.27], [0.859, 2.254, 22.461], [0.618, 5.642, 24.561], [1.444, 6.68, 20.615], [1.868, 5.646, 26.149], [7.124, 5.648, 26.15], [2.03, 4.045, 22.429], [4.65, 0.337, 22.944], [2.097, 2.032, 20.853], [9.705, 0.399, 25.045], [3.34, 9.15, 24.765], [3.016, 0.399, 26.58], [3.34, 5.65, 24.763], [0.615, 2.146, 24.563], [8.271, 0.397, 26.572], [4.456, 0.399, 25.056], [9.922, 0.464, 22.814], [0.769, 5.634, 19.036], [0.619, 9.118, 22.442], [5.984, 9.102, 22.286], [4.456, 3.9, 25.054], [4.814, 7.453, 22.917], [3.37, 3.773, 20.881], [3.944, 5.757, 21.334], [0.617, 9.143, 24.563], [8.588, 2.147, 24.756], [1.869, 2.148, 26.149], [3.014, 7.398, 26.578], [0.83, 5.817, 22.48], [7.458, 5.514, 14.688], [0.031, 3.846, 18.21], [7.649, 2.423, 21.649], [9.53, 9.144, 21.058], [5.671, 4.323, 20.368], [8.253, 4.111, 19.606], [9.727, 3.43, 16.7], [9.914, 2.324, 20.954], [6.155, 5.91, 13.451], [3.637, 7.495, 19.019], [10.29, 4.942, 20.853], [5.784, 3.451, 19.37], [8.819, 3.892, 21.16], [9.368, 0.493, 19.136], [7.052, 9.744, 18.786], [0.043, 10.306, 17.968], [0.46, 8.714, 18.423], [1.428, 0.768, 17.946], [5.203, 1.888, 16.114], [9.422, 6.518, 19.146], [8.781, 5.496, 13.679], [1.329, 2.955, 12.733], [0.756, 0.43, 12.318], [3.264, 7.17, 17.35], [1.914, 0.444, 22.865], [4.006, 0.774, 18.581], [5.327, 1.548, 17.937], [9.888, 10.271, 16.42], [7.405, 6.849, 15.674], [2.37, 4.46, 19.4], [8.548, 2.252, 16.944], [1.67, 6.389, 17.299]]}, "structure_after_r2SCAN": {"cell_angstrom": [10.5, 10.5, 32.0], "elements": "O O Si O O O O O O O Si O O O Si Si O O Si Si O O Si Si O O Si O Si Si O Si Si Si Si Si O Si Si O Si O Si O O O O O Si O O O O O O Si O O O O O O O Si O O Si O O O O O O Hf Hf Hf O O O Hf O O O O O Hf O O O Hf Hf Hf O O O Hf O O O O O Hf O O O O O O O Hf O O O O Hf O Hf O O Hf Hf O O O Hf O O O O O Hf O Hf Hf Hf Hf O Hf O O O Hf O Hf Tc O O O O O Tc O O O O B Tc O B Tc O O O O O O O Tc O O Tc O O O O O", "tags": "10100010110100101111011010000011100011111111101011110000100000100001011122112221211122111112122221211212212122121111121221112222222111121112222111111111111111111111111111111111", "positions_angstrom": [[8.336, 8.846, 10.25], [10.096, 2.97, 6.344], [0.986, 9.568, 11.472], [10.276, 7.886, 8.467], [8.275, 9.634, 7.824], [0.673, 5.413, 7.586], [8.235, 4.359, 10.771], [6.567, 9.819, 5.679], [1.275, 6.457, 9.985], [9.298, 2.023, 13.247], [7.968, 6.648, 6.693], [6.789, 1.74, 11.93], [10.433, 0.871, 7.888], [6.603, 4.826, 8.685], [6.254, 7.042, 12.227], [10.237, 1.318, 6.334], [5.13, 2.81, 13.603], [6.794, 3.943, 15.222], [7.92, 1.225, 13.0], [1.821, 5.252, 10.903], [8.426, 7.992, 5.837], [7.529, 8.549, 18.801], [6.102, 2.486, 14.85], [3.906, 7.888, 8.243], [2.885, 6.208, 11.742], [9.047, 0.356, 5.71], [1.273, 0.52, 8.72], [5.052, 3.951, 6.863], [8.095, 9.594, 6.211], [8.754, 8.41, 8.776], [5.688, 3.926, 11.128], [3.47, 7.723, 11.371], [3.228, 2.572, 10.069], [2.573, 0.771, 6.18], [4.541, 2.48, 7.314], [5.128, 10.182, 6.344], [2.376, 8.822, 11.842], [0.193, 1.944, 12.344], [8.656, 8.868, 11.83], [7.622, 7.838, 12.552], [6.759, 4.817, 10.295], [4.856, 7.837, 12.263], [5.398, 2.591, 11.991], [2.746, 4.108, 10.24], [4.027, 1.984, 11.373], [2.347, 10.496, 7.615], [7.165, 1.354, 14.449], [4.578, 6.407, 8.094], [9.684, 3.734, 10.375], [0.317, 4.632, 11.15], [6.447, 6.32, 10.814], [9.967, 2.23, 10.872], [7.896, 7.128, 8.262], [5.435, 1.147, 7.026], [3.135, 2.264, 6.518], [9.962, 4.317, 7.306], [8.286, 10.245, 12.543], [4.354, 2.448, 8.921], [2.32, 7.533, 8.004], [6.473, 6.124, 6.336], [8.878, 5.3, 6.583], [1.109, 0.936, 5.499], [3.96, 8.163, 9.862], [0.96, 6.769, 8.48], [9.624, 3.639, 8.753], [4.681, 8.892, 7.229], [5.628, 5.337, 7.486], [1.942, 1.742, 9.556], [3.78, 10.468, 5.42], [10.246, 8.578, 11.917], [7.046, 9.971, 20.598], [0.948, 9.908, 9.869], [5.962, 5.603, 24.893], [7.217, 2.101, 26.475], [8.499, 7.784, 20.372], [5.961, 1.938, 22.824], [8.685, 5.605, 25.08], [5.962, 2.102, 24.893], [5.925, 0.352, 26.85], [3.268, 7.576, 21.492], [5.923, 7.358, 26.849], [9.125, 4.741, 15.945], [2.124, 7.45, 23.155], [6.449, 0.086, 18.283], [0.67, 3.854, 26.841], [9.801, 7.354, 25.368], [0.162, 2.41, 15.866], [10.065, 7.267, 23.196], [2.003, 9.277, 21.226], [3.263, 0.35, 21.71], [8.715, 0.538, 21.531], [7.219, 9.1, 26.475], [6.998, 7.351, 21.74], [3.437, 2.104, 25.089], [5.965, 9.099, 24.891], [9.799, 3.854, 25.367], [0.671, 0.353, 26.842], [5.08, 3.806, 23.208], [8.687, 9.103, 25.081], [7.818, 4.913, 22.339], [7.249, 0.192, 22.949], [4.549, 7.356, 25.379], [4.431, 6.515, 16.762], [8.366, 7.352, 26.898], [3.111, 3.854, 26.901], [4.556, 9.198, 21.295], [5.923, 3.856, 26.85], [3.112, 8.879, 17.035], [8.364, 3.854, 26.893], [1.962, 9.102, 26.474], [10.037, 3.832, 23.289], [0.669, 7.354, 26.842], [4.632, 1.928, 21.334], [5.548, 3.6, 18.256], [5.814, 5.659, 22.598], [6.547, 2.191, 19.617], [0.93, 2.201, 22.781], [0.713, 5.598, 24.885], [1.532, 6.599, 20.905], [1.963, 5.601, 26.473], [7.218, 5.604, 26.474], [2.114, 3.999, 22.757], [4.73, 0.289, 23.262], [2.167, 1.98, 21.191], [9.8, 0.354, 25.369], [3.434, 9.106, 25.089], [3.11, 0.354, 26.904], [3.435, 5.605, 25.087], [0.71, 2.102, 24.887], [8.366, 0.352, 26.896], [4.551, 0.354, 25.38], [10.005, 0.411, 23.16], [0.87, 5.53, 19.326], [0.69, 9.069, 22.766], [6.061, 9.082, 22.596], [4.551, 3.856, 25.378], [4.905, 7.426, 23.232], [3.465, 3.718, 21.21], [4.023, 5.702, 21.677], [0.712, 9.099, 24.887], [8.683, 2.103, 25.08], [1.964, 2.103, 26.473], [3.109, 7.354, 26.902], [0.917, 5.758, 22.795], [7.594, 5.496, 14.62], [0.052, 3.909, 18.223], [7.719, 2.415, 21.991], [9.594, 9.135, 21.381], [5.706, 4.299, 20.596], [8.357, 3.999, 19.909], [9.659, 3.342, 16.822], [9.982, 2.22, 21.285], [6.231, 5.92, 13.477], [3.808, 7.439, 19.335], [10.451, 4.764, 21.128], [6.022, 3.505, 19.583], [8.919, 3.842, 21.48], [9.16, 0.514, 19.43], [7.016, 9.716, 19.235], [-0.217, 10.331, 18.214], [0.23, 8.768, 18.737], [1.15, 0.813, 18.106], [5.4, 1.925, 16.219], [9.511, 6.419, 19.538], [8.869, 5.492, 13.558], [1.348, 2.941, 12.747], [0.772, 0.418, 12.313], [3.294, 7.341, 17.674], [1.991, 0.393, 23.203], [4.062, 1.264, 18.551], [5.574, 1.699, 18.057], [9.531, 10.247, 16.712], [7.653, 6.811, 15.63], [2.466, 4.353, 19.69], [8.291, 2.434, 17.265], [1.742, 6.482, 17.683]]}, "run_times": ["melt and quench of 2 cells with the learned potential PET-MAD, 64 runs (176 atoms): 3,810 to 7,221 s each on 4 vCPUs (AMD EPYC).", "r²SCAN relaxation, 127 runs (176 atoms): 197 to 989 s each on 16 vCPUs (AMD EPYC, Intel Xeon).", "HSE06 single point, 3 runs (176 atoms): 1,290 to 1,454 s each on 16 vCPUs (AMD EPYC, Intel Xeon)."]}